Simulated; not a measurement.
{"formula": "Li5TaO5", "space_group": "C2/m", "property": "infrared spectrum", "method": {"name": "r²SCAN, from the harmonic vibrations at Γ and the Born charges", "program": "dft", "known_error": "In our tests of r²SCAN on 200 measured infrared and Raman lines of 41 crystals, half of the frequencies were within 1.6% and nine in ten within 7%, soft ones worst, but no intensity was compared with a measurement."}, "notes": ["By symmetry, the optical modes are 8Ag + 4Bg, seen in Raman spectra alone; and 6Au + 12Bu, seen in infrared spectra alone.", "The lines are at their harmonic, transverse frequencies. Stability away from Γ wasn't calculated. Only some are described one by one, mostly the strongest. Intensities are areas, averaged over directions and for a mole of the formula as it's written. A relative one has the largest as 100, and is null where symmetry forbids the line. Brackets give the direction of the field that is absorbed. Only the main shares of the kinetic energy are given. A line with no motion named may still stretch bonds.", "The values leave out spin–orbit coupling.", "The remaining notes are on the crystal's structure and ground state.", "In a wide-gap oxide of Ti, V, Nb, Ta, Mo or W, the gap in r²SCAN is typically 0 to 15% below the measured edge of absorption, by our tests."], "caution": "The crystal's structure or ground state is in some doubt; see the notes after the results.", "values": {"infrared_active_lines": 18, "strongest_line_cm-1": 346, "its_intensity_km_per_mol": 1695, "total_intensity_km_per_mol": 8902, "highest_polar_longitudinal_frequency_cm-1": 828, "lines": [{"frequency_cm-1": 113, "symmetry": "Au (∥ b)", "relative_intensity": 34, "raman_active": false, "kinetic_energy": "O 42%, Ta 38%, Li 20%"}, {"frequency_cm-1": 253, "symmetry": "Bu (⊥ b)", "relative_intensity": 23, "raman_active": false, "kinetic_energy": "O 52%, Li 27%, Ta 21%"}, {"frequency_cm-1": 266, "symmetry": "Bu (⊥ b)", "relative_intensity": 39, "raman_active": false, "kinetic_energy": "O 70%, Li 23%", "motion": "stretches Li–O"}, {"frequency_cm-1": 346, "symmetry": "Au (∥ b)", "relative_intensity": 100, "raman_active": false, "kinetic_energy": "Li 70%, O 30%", "motion": "stretches Li–O"}, {"frequency_cm-1": 459, "symmetry": "Bu (⊥ b)", "relative_intensity": 50, "raman_active": false, "kinetic_energy": "Li 64%, O 34%", "motion": "stretches Li–O"}, {"frequency_cm-1": 529, "symmetry": "Bu (⊥ b)", "relative_intensity": 37, "raman_active": false, "kinetic_energy": "O 60%, Li 38%"}, {"frequency_cm-1": 539, "symmetry": "Bu (⊥ b)", "relative_intensity": 56, "raman_active": false, "kinetic_energy": "Li 50%, O 49%"}, {"frequency_cm-1": 604, "symmetry": "Au (∥ b)", "relative_intensity": 64, "raman_active": false, "kinetic_energy": "O 99%", "motion": "stretches Ta–O"}, {"frequency_cm-1": 621, "symmetry": "Bu (⊥ b)", "relative_intensity": 31, "raman_active": false, "kinetic_energy": "O 75%, Li 21%", "motion": "stretches Ta–O"}, {"frequency_cm-1": 755, "symmetry": "Ag", "relative_intensity": null, "raman_active": true, "kinetic_energy": "O 98%", "motion": "stretches Ta–O"}], "all_absorbing_lines_cm-1": [113, 175, 226, 253, 266, 266, 306, 316, 345, 346, 395, 459, 477, 487, 529, 539, 604, 621], "their_relative_intensities": [34, 3, 23, 23, 1, 39, 20, 0, 17, 100, 5, 50, 7, 14, 37, 56, 64, 31]}, "structure": {"cell": {"a": 9.709, "b": 3.993, "c": 5.794, "beta": 108.63}, "sites": [["Li", "2a", 0, 0, 0], ["Li", "4i", 0.2857, 0, 0.1534], ["Li", "4i", 0.308, 0, 0.6393], ["Ta", "2c", 0, 0, 0.5], ["O", "2d", 0, 0.5, 0.5], ["O", "4i", 0.1459, 0, 0.3265], ["O", "4i", 0.1568, 0, 0.8177]], "relaxed_in": "r²SCAN", "starting_structure": "a calculated one from the Materials Project"}, "ground_state": {"method": "r²SCAN", "program": "dft", "energy_above_hull_meV_per_atom": 4, "magnetic_order": "none"}, "notes_on_the_results": {"notes": ["The Born charges, as means over directions and each element's atoms, are 1.02 for Li, 6.24 for Ta and −2.27 for O.", "The remaining notes are on the crystal's structure and ground state.", "Learned potentials relaxed some other structures of this formula and put them higher, and DFT didn't calculate them, so one may still be lower."]}, "run_times": {"this_property": ["r²SCAN DFPT Γ-point phonons, permittivity and Born charges with their ground state (11 atoms, 100 k-points, 120-point k-mesh for the field's response in a reduced basis): 90 s on 16 vCPUs (AMD EPYC)."]}}